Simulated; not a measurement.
{"formula": "CsMgTiI6", "space_group": "C2", "property": "refractive index and optical absorption", "method": {"name": "r²SCAN+U+rVV10 by independent particles, moved to HSE06's gap, without excitons, local fields, phonons or spin–orbit coupling", "program": "dft", "known_error": "We have no test on magnets, and in our tests on 54 other crystals with direct gaps over 1.2 eV, it missed the refractive index measured below the gap by 3% on average."}, "notes": ["In a magnet one shift for all transitions is crude, and those within an ion's own shell, which colour many such crystals, are missing. If p, d or f levels of I form a band edge, spin–orbit coupling mixes them, which can brighten a weak or forbidden transition, though not one that parity forbids, and can shrink the spread between polarisations.", "HSE06 can hold up moments and open a false gap in a compound that is really a metal, as many with one d electron or a mixed valence are.", "The onsets share the error of HSE06's gap. In our tests on 44 magnetic insulators of 3d metals, HSE06 missed the measured gap, mostly an edge of absorption, by 0.7 eV on average, and was usually too wide.", "Coordinates of k are in the reciprocal axes of the conventional cell.", "The remaining notes are on the crystal's structure and ground state.", "The crystal's structure is within 0.1 Å of space group P312.", "In our tests on five chlorides and bromides, the gap in r²SCAN with a U was up to 1.5 eV too narrow.", "r²SCAN+U+rVV10 can choose the wrong magnetic order, or give one to a crystal that really has none.", "A U can give moments to a compound with one d electron that really has none, as it does the metal SrVO₃, and VO₂, whose ions really pair.", "With a U, an order of the d orbitals can distort a crystal far more than it really does."], "caution": "The crystal's structure or ground state is in some doubt; see the notes after the results.", "structure": {"cell": {"a": 7.385, "b": 12.724, "c": 8.623, "beta": 90.38}, "sites": [["Cs", "2a", 0, 0, 0], ["Mg", "2b", 0, 0.3303, 0.5], ["Ti", "2b", 0, 0.6673, 0.5], ["I", "4c", 0.1387, 0.5029, 0.6882], ["I", "4c", 0.1765, 0.8165, 0.6896], ["I", "4c", 0.1895, 0.1804, 0.6932]], "relaxed_in": "r²SCAN+U+rVV10 (U = 1.4 eV on Ti)", "starting_structure": "a calculated one from the Alexandria database"}, "values": {"refractive_index_at_long_wavelengths": 1.94, "electronic_permittivity": 3.75, "refractive_index_at_589_nm": 2.04, "refractive_index_at_589_nm_by_polarisation": {"at 20° from c": 2.0, "at 21° from a": 2.05, "along b": 2.07}, "birefringence_at_long_wavelengths": 0.042, "birefringence_at_589_nm": 0.066, "abbe_number": null, "onset_of_direct_absorption_at_1_per_μm_eV": 2.71, "onset_above_band_gap_eV": 0.31, "onset_of_direct_absorption_at_10_per_μm_eV": 3.58, "direct_absorption_at_589_nm_per_μm": 0, "efficiency_of_an_ideal_solar_cell_0.5_μm_thick_by_direct_absorption_percent": 9.0}, "ground_state": {"method": "r²SCAN+U+rVV10", "program": "dft", "energy_above_hull_meV_per_atom": 61, "magnetic_order": "ferromagnetic", "kind_of_order_is_decided_in_this_method": false}, "notes_on_the_results": {"notes": ["Every transition is moved up by 0.82 eV, which makes the least direct gap 2.41 eV, as in HSE06. That is also its band gap, to within 0.02 eV.", "The transition across r²SCAN+U+rVV10's least direct gap, at a point near k = (0.49, 0, 0.48), is forbidden or nearly so: its Kane energy 2|p|²/m is under 0.01 eV. The first transition at that point whose mean Kane energy is 1 eV or more lies 2.65 eV higher.", "Some polarisation reaches 1 per μm at 2.55 eV, and at 2.92 eV all of them do, a spread of 0.37 eV. The first polarisation lies at 7° from a and the last at 12° from c, 85° apart. In between, the strongest absorption falls back to 0.78 per μm, at 2.81 eV.", "Up to 9 eV, the mean ε₂, smoothed by 0.1 eV, has peaks of 1.9 at 3.8 eV, 2.3 at 4.5 eV and 5.6 at 8.4 eV.", "The mean index rises by 0.1167 from 656 to 486 nm, for an Abbe number of 8.9, which doesn't count, since the crystal absorbs at or near those wavelengths.", "Sunlight (AM1.5G) offers 7.6 mA/cm² above the band gap of 2.40 eV, of which a film 500 nm thick on a mirror, with no reflection at its front, absorbs 4.7. With only the radiative loss of a perfect absorber with that gap, a film's efficiency would be 9.0%.", "The remaining notes are on the crystal's structure and ground state.", "The crystal's relaxation began in space group P312 with 9 atoms in the primitive cell, and didn't keep that symmetry.", "The magnetic order is undecided, since the lowest states are too close to rank with confidence. The spins lie 7.4 Å or more apart and hardly couple, so they would be paramagnetic at all but the lowest temperatures.", "The gap depends on the order: in r²SCAN+U+rVV10 and on the same k-points, another state, with opposed spins and no net moment, has a gap that is 0.14 eV wider."]}, "run_times": {"this_property": ["HSE06 single point with band energies (9 atoms, 3×3×3 k-mesh, bands at 7 k-points, spin-polarised): 2.8 min on 16 vCPUs (Intel Xeon).", "r²SCAN+U+rVV10 single point with independent-particle optics (9 atoms, 128 k-points, 64-point k-mesh for the optics, 139 bands, k·p interpolation between the k-points, spin-polarised): 1.9 min on 16 vCPUs (Intel Xeon).", "r²SCAN+U+rVV10 single point with independent-particle optics (9 atoms, 128 k-points, 1 k-point for the optics, 27 empty bands, spin-polarised): 2.7 min on 16 vCPUs (Intel Xeon).", "Together these used 2.0 vCPU-hours."]}}